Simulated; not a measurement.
{"formula": "SrMg2AuSi", "space_group": "I4mm", "property": "plasma frequency and Fermi velocity", "method": {"name": "r²SCAN", "program": "The DFT code and BoltzTraP2 26.3.1", "known_error": "In our tests on 28 metals, its plasma frequencies missed the measured ones by 13% in the median and were mostly too high, most of all in the magnets Fe and FeSn, at 1.7 and 2.6 times the measured."}, "notes": ["BoltzTraP2 interpolated the bands from 444 irreducible k-points. The sums over the Fermi surface are at 300 K, without spin–orbit coupling. The plasma frequency is Drude's, unscreened. All electrons are taken to have one mean free path λ, which isn't calculated. Correlations that make electrons heavier are left out."], "values": {"plasma_frequency_eV": 4.69, "rms_fermi_velocity_1e5_m_per_s": 7.26, "resistivity_times_mean_free_path_1e-16_ohm_m2": 17.2, "lowest_plasma_frequency_eV": 3.9, "highest_plasma_frequency_eV": 5.95, "resistivity_times_mean_free_path_along_best_axis_1e-16_ohm_m2": 12.2, "resistivity_times_mean_free_path_along_worst_axis_1e-16_ohm_m2": 21.5}, "structure": {"cell": {"a": 4.446, "c": 11.611}, "sites": [["Sr", "2a", 0, 0, 0], ["Mg", "4b", 0, 0.5, 0.2401], ["Au", "2a", 0, 0, 0.385], ["Si", "2a", 0, 0, 0.6012]], "relaxed_in": "r²SCAN", "starting_structure": "a calculated one from the Open Quantum Materials Database"}, "ground_state": {"method": "r²SCAN", "program": "dft", "energy_above_hull_meV_per_atom": 7, "magnetic_order": "none"}, "notes_on_the_results": {"notes": ["The plasma frequency is 3.90 eV in the ab plane and 5.95 along c, with a root mean square of 4.69. On their own k-mesh, these sums have 0.37 states per eV and atom at the Fermi level.", "The resistivity times λ is 21.5 × 10⁻¹⁶ Ω m² in the ab plane and 12.2 along c, with a harmonic mean of 17.2."]}, "run_times": {"this_property": ["r²SCAN single point with band energies, 4 runs (5 atoms, 400 k-points): from 19 s (bands at 87 k-points) to 32 s (bands at 320 k-points) on 4 vCPUs (AMD EPYC), summing to 1.7 min.", "r²SCAN single point with band energies (5 atoms, 400 k-points, bands at 444 k-points): 10 s on 16 vCPUs (AMD EPYC).", "BoltzTraP2, band interpolation and Boltzmann transport, 3 runs (5 atoms, 4 bands): from 7 s (87 irreducible k-points) to 11 s (444 irreducible k-points) on 4 vCPUs (Intel Xeon), summing to 26 s.", "Together these used 11 vCPU-minutes."]}}